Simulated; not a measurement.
{"formula": "Co8MnS8", "space_group": "Fm-3m", "property": "magnetic moments under pressure", "method": {"name": "r²SCAN, from cells of slightly less and more volume with the shape and atoms relaxed, at 0 K", "program": "dft", "known_error": "In our tests of r²SCAN on three strongly magnetic metals, the net moment's fall with pressure was within 12% of the measured one in two of them, but three times too small in YFe₂, and in 29 crystals whose d ln m/d ln V was 1 or more, another meta-GGA found no magnetic order in half, and typically differed by a factor of two in the rest."}, "notes": ["The remaining notes are on the crystal's structure and ground state.", "r²SCAN can give a metal moments that are too large, or that the real one lacks, and can choose the wrong order.", "r²SCAN puts the magnetic metals Cr, Fe and Co too low in energy beside many of their compounds, so this crystal's energy above the hull may be too high."], "caution": "The crystal's structure or ground state is in some doubt; see the notes after the results.", "structure": {"cell": {"a": 10.014}, "sites": [["Co", "32f", 0.3738, 0.3738, 0.3738], ["Mn", "4a", 0, 0, 0], ["S", "8c", 0.25, 0.25, 0.25], ["S", "24e", 0.2473, 0, 0]], "relaxed_in": "r²SCAN", "starting_structure": "a guess, made by putting other elements into another crystal's structure, and relaxing or resizing it with learned potentials"}, "values": {"log_moment_slope_with_log_volume": 3.77, "hydrostatic_bulk_modulus_GPa": 57.0}, "ground_state": {"method": "r²SCAN", "program": "dft", "energy_above_hull_meV_per_atom": 115, "magnetic_order": "ferrimagnetic"}, "notes_on_the_results": {"notes": ["With 2% less and more volume (steps of 0.02 in ln V), and the shape and atoms relaxed, in the same magnetic order, the pressure changes by +1.17 and −1.11 GPa, which is a bulk modulus of 57.0 GPa.", "The integral of the spin density's size, which is 0.76 μB per atom, changes by −7.66% when squeezed and by +7.41% when stretched, so d ln m/d ln V is 3.77. The net moment changes by −0.032 and +0.054 μB per formula unit.", "The remaining notes are on the crystal's structure and ground state.", "In its magnetic order, a distortion shifts atoms by up to 0.02 Å, which is averaged out in the structure that is given."]}, "run_times": {"this_property": ["r²SCAN relaxation in a fixed cell, 5 runs (17 atoms, 7×7×7 k-mesh, spin-polarised): from 36 s (2 steps) to 87 s (4 steps) on 16 vCPUs (Intel Xeon), summing to 5.7 min."]}}